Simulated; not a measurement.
{"formula": "YMgZn2", "space_group": "Fm-3m", "property": "optical response and colour of a metal", "method": {"name": "r²SCAN", "program": "dft", "known_error": "In our tests on 21 metals, its reflectance near 633 nm missed the measured one by 4 percentage points in the median, but by 19 to 28 in copper, TiN and AuAl₂, and in an earlier test by 38 in VN."}, "notes": ["The spectrum is that of independent particles, without local fields or spin–orbit coupling. The free electrons' damping isn't calculated, but taken as 0.1 eV. The transitions between bands are smeared by 0.1 eV, and their lifetimes, which would smooth peaks and dips, are left out.", "A reflectance is a flat surface's at normal incidence, and the colour is that of its mirror reflection in daylight. They and ε are means over polarisations. The film is free-standing and has that mean ε, and the sunlight is AM1.5G. The sphere is far smaller than the wavelength, and a value for a range is a mean over photon energy. The dip is the lowest clear local minimum from 390 to 750 nm, and its place is only rough.", "The lowest plasmon is taken as the first energy at which ε₁ rises through zero with an ε₂ under 2, or under 5 if that zero is sharp. The strongest peak of energy loss can lie far higher. Over 8 eV ε₁ often grazes zero, so the plasmon can be many eV wide, and another zero could have counted. Its energy hasn't been tested against measurement."], "values": {"unscreened_plasma_energy_of_free_electrons_eV": 5.64, "lowest_plasmon_eV": 12.9, "interband_onset_eV": null, "reflectance_percent": {"450 nm": 58, "550 nm": 42, "633 nm": 45, "650 nm": 48}, "permittivity_at_633_nm": {"ε1": -0.23, "ε2": 11}, "dip_in_reflectance": {"wavelength_nm": 580, "reflectance_percent": 38}, "interband_ε2": {"0.5 eV": 6.8, "0.75 eV": 11, "1 eV": 20, "1.25 eV": 27, "1.5 eV": 22, "2 eV": 11, "3 eV": 20, "5 eV": 5.3}, "plasmonic_quality_−ε1/ε2_at_633_nm": 0.02, "colour_CIELAB": {"L*": 72, "a*": 3, "b*": -15, "C*": 15}, "sunlight_absorbed_by_an_opaque_piece_percent": 42, "daylight_through_a_10_nm_film_percent": 31, "absorption_of_a_small_sphere_in_water_um2_per_um3": {"400 to 700 nm": 13, "700 to 1350 nm": 6.5}, "mean_interband_ε2_from_800_to_2500_nm": 19}, "structure": {"cell": {"a": 6.789}, "sites": [["Y", "4a", 0, 0, 0], ["Mg", "4b", 0.5, 0.5, 0.5], ["Zn", "8c", 0.25, 0.25, 0.25]], "relaxed_in": "r²SCAN", "starting_structure": "a calculated one from the Materials Project"}, "ground_state": {"method": "r²SCAN", "program": "dft", "energy_above_hull_meV_per_atom": 0, "magnetic_order": "none"}, "notes_on_the_results": {"notes": ["The mean ε₁ first rises through zero at 1.97 eV, but with an ε₂ of 11 that is too damped to count as a plasmon. The lowest zero that is sharp, or has little loss, is the plasmon at 12.90 eV.", "Up to 8 eV, the mean ε₂ of the transitions between bands has local peaks of 27 at 1.3 eV and 25 at 2.7 eV. It is already over 1 at 0.3 eV, the lowest energy that is looked at, so no onset is given. A clear window, in which it stays under 1 just above the plasmon, is looked for only where the plasmon lies under 5 eV.", "Between 0.5 and 5 eV, a small sphere of it in water absorbs with its most prominent peak at 1.96 eV, where its cross-section for each volume is 17 μm² per μm³ and ε is −0.20 + 11i. By 5 eV that cross-section has risen further, to 99. The sphere's plasmon needs ε₁ near −3.5 and a small ε₂."]}, "run_times": {"this_property": ["r²SCAN single point with independent-particle optics (4 atoms, 9×9×9 k-mesh, 29 empty bands, k·p interpolation between the k-points): 62 s on 4 vCPUs (AMD EPYC)."]}}